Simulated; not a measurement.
{"formula": "Cu3BrF4", "space_group": "P-1", "property": "relaxed structure and formation energy", "method": {"name": "r²SCAN+U (U = 3 eV on Cu)", "program": "dft", "known_error": "On oxides, oxysalts and halides of mono- and divalent Cu in our tests, each left out of the fit of its elements' energies, it missed measured formation enthalpies by 0.02 eV per atom on average. Its competing phases and elements may have used any of our builds. Put on one zero, their energies agreed within 0.13 meV per atom in nine of ten, but about one magnetic run in fifty ended in another state."}, "notes": ["DFT took every step of the relaxation. No distortion of lower symmetry was looked for, except any that an order of spins or orbitals brings, so the crystal may be unstable against one.", "The hull is built from a list of measured and predicted phases of these elements, in the same method. Most of those were relaxed by a learned potential and then loosely by DFT, which in a few left the potential's cell as it was.", "The energies of the metals with a U, and of O₂, F₂ and Cl₂, each have a shift that is fitted to measured formation enthalpies.", "A label such as Cu1 counts that element's sites, in the structure's order.", "The formation energy is relative to Cu's fitted energy, solid Br₂ and F₂'s fitted energy.", "Its gap is called direct or indirect in the zone of the magnetic cell, which is twice as large as the crystal's primitive cell and folds its bands.", "In our tests on five chlorides and bromides, the gap in r²SCAN with a U was up to 1.5 eV too narrow. We have tested no fluoride, whose gap may be several eV too narrow.", "r²SCAN+U can choose the wrong magnetic order, or give one to a crystal that really has none.", "With a U, an order of the d orbitals can distort a crystal far more than it really does."], "caution": "Some of these results are doubtful; see the notes after them.", "structure": {"cell": {"a": 5.117, "b": 6.748, "c": 7.495, "alpha": 72.86, "beta": 85.27, "gamma": 68.55}, "sites": [["Cu", "1a", 0, 0, 0], ["Cu", "1b", 0, 0, 0.5], ["Cu", "2i", 0.2782, 0.4251, 0.1034], ["Cu", "2i", 0.2983, 0.4034, 0.6129], ["Br", "2i", 0.2873, 0.0244, 0.728], ["F", "2i", 0.0653, 0.2713, 0.0554], ["F", "2i", 0.085, 0.4498, 0.3339], ["F", "2i", 0.334, 0.6979, 0.4831], ["F", "2i", 0.4901, 0.4142, 0.871]], "relaxed_in": "r²SCAN+U (U = 3 eV on Cu)", "before_relaxation": {"source": "a calculated one from the Alexandria database", "space_group": "C2/c", "cell": {"a": 12.252, "b": 5.26, "c": 7.391, "beta": 106.69}, "sites": [["Cu", "4a", 0, 0, 0], ["Cu", "8f", 0.2019, 0.4998, 0.3868], ["Br", "4e", 0, 0.6893, 0.25], ["F", "8f", 0.1348, 0.1725, 0.4638], ["F", "8f", 0.2103, 0.3269, 0.1447]]}}, "values": {"formation_energy_eV_per_atom": -1.451, "energy_above_hull_meV_per_atom": 87, "band_gap_eV": 0.34, "gap_is_direct": true, "least_direct_gap_eV": 0.34, "density_g_per_cm3": 5.0, "volume_Å3_per_atom": 14.38, "magnetic_order": "antiferromagnetic", "kind_of_order_is_decided_in_this_method": false, "net_moment_μB_per_formula_unit": 0.0, "dimensions_of_bonding": 3, "is_polar": false, "nearest_neighbours_Å": {"Cu–F": 1.87, "Cu–Br": 2.41}, "neighbours": {"Cu1 and Cu2": "2 F at 2.13 to 2.16 Å (180° apart) and 2 Br at 2.41 to 2.42 Å [CuF₂Br₂ square, uneven bonds]", "Cu3": "5 F (4 at 1.87 to 1.98 and 1 at 2.23 Å), 2 Cu at 2.96 and 3.04 Å and 1 Br at 3.00 Å [CuF₅Br octahedron, uneven bonds, angles 82 to 96°]", "Cu4": "5 F (3 at 1.91 to 2.01 and 2 at 2.27 to 2.32 Å) and 1 Br at 2.47 Å [CuF₅Br octahedron, uneven bonds, angles 81 to 99°]", "Br": "4 Cu (3 at 2.41 to 2.47 and 1 at 3.00 Å)", "F1": "3 Cu (1 at 1.87, 1 at 2.13 and 1 at 2.23 Å)", "F2 and F4": "3 Cu (2 at 1.92 to 1.98 and 1 at 2.27 to 2.32 Å, the nearest two 98 to 133° apart)", "F3": "3 Cu (1 at 1.91, 1 at 2.01 and 1 at 2.16 Å)"}, "lowest_mixture_of_other_formulas": [{"formula": "CuF2", "space_group": "P2_1/c", "share_of_atoms": 0.75, "formation_energy_eV_per_atom": -1.878, "structure_is_from": "the Materials Project"}, {"formula": "CuBr", "space_group": "F-43m", "share_of_atoms": 0.25, "formation_energy_eV_per_atom": -0.516}], "energy_above_that_mixture_meV_per_atom": 87}, "notes_on_the_results": {"notes": ["The lowest orders lie so close that the rougher and the final runs rank them differently, so the kind of order isn't decided.", "The crystal's relaxation began in space group C2/c with 16 atoms in the primitive cell, and didn't keep that symmetry.", "Through their 2 Br and 2 F, Cu1 and Cu2 each share corners with 10 Cu (Cu–F/Br–Cu 93 to 156°). Through their 1 Br and 5 F, Cu3 and Cu4 each share edges with 2 Cu, and corners with 9 Cu (Cu–F/Br–Cu 93 to 156°).", "Another structure of this formula, one from Alexandria in space group C2/c, lies 5 meV per atom above the crystal, which counts as a tie, and its volume is about 2% smaller.", "Occupations of the d shells' natural orbitals, out of 1 for each spin, with U = 3 eV on Cu: Cu2, majority 1.00 × 3, 0.99 × 2 and minority 1.00 × 3, 0.99, 0.89; Cu1, 1.00 × 2, 0.99, 0.98, 0.96 in both spins; Cu3, majority 1.00 × 3, 0.99 × 2 and minority 1.00 × 3, 0.99, 0.26; Cu4, majority 1.00 × 3, 0.99 × 2 and minority 1.00 × 3, 0.99, 0.32.", "The electrons with a U may settle in several states, and this is the lowest that a search found in this cell. The orbitals with a U have less symmetry than the starting structure, and the atoms were free to follow."]}, "run_times": {"relaxation_and_ground_state": ["The learned potential PET-MAD, first guess at the structure, which DFT may not use (16 atoms): 15 s on 4 vCPUs (AMD EPYC).", "r²SCAN+U single point, 14 runs (16 atoms): from 17 s (50 k-points, light settings) to 53 s (50 k-points, spin-polarised, light settings) on 4 vCPUs (Intel Xeon), summing to 7.5 min.", "r²SCAN+U single point, 148 runs: from 6 s (16 atoms, 48 k-points, spin-polarised) to 6.6 min (64 atoms, 48 k-points, spin-polarised, light settings) on 16 vCPUs, summing to 2.0 h.", "r²SCAN+U search for the lowest filling of the orbitals, 6 runs (spin-polarised, light settings): from 42 s (16 atoms, 18 k-points) to 12 min (16 atoms, 15 k-points) on 4 vCPUs (Intel Xeon), summing to 33 min.", "r²SCAN+U relaxation, 19 runs (spin-polarised): from 41 s (16 atoms, 72 k-points, 9 steps) to 73 min (64 atoms, 140 k-points, 24 steps) on 16 vCPUs (Intel Xeon), summing to 2.4 h.", "r²SCAN+U single point with band energies, 3 runs (32 atoms, 96 k-points, spin-polarised): from 2.2 min (bands at 53 k-points) to 3.2 min (bands at 190 k-points) on 16 vCPUs (Intel Xeon), summing to 7.8 min.", "Together these used 75 vCPU-hours."]}}